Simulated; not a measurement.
{"formula": "CuAu4", "space_group": "I4/mmm", "property": "optical response and colour of a metal", "method": {"name": "r²SCAN", "program": "dft", "known_error": "In our tests on 21 metals, its reflectance near 633 nm missed the measured one by 4 percentage points in the median, but by 19 to 28 in copper, TiN and AuAl₂, and in an earlier test by 38 in VN."}, "notes": ["The spectrum is that of independent particles, without local fields or spin–orbit coupling. The free electrons' damping isn't calculated, but taken as 0.1 eV. The transitions between bands are smeared by 0.1 eV, and their lifetimes, which would smooth peaks and dips, are left out.", "A reflectance is a flat surface's at normal incidence, and the colour is that of its mirror reflection in daylight. They and ε are means over polarisations. The film is free-standing and has that mean ε, and the sunlight is AM1.5G. The sphere is far smaller than the wavelength, and a value for a range is a mean over photon energy.", "r²SCAN puts the filled d bands of Cu and Au too high, so any transitions from them begin too low, in a true metal by some tenths of an eV.", "The lowest plasmon is taken as the first energy at which ε₁ rises through zero with an ε₂ under 2, or under 5 if that zero is sharp."], "caution": "The crystal's structure or ground state is in some doubt; see the notes after the results.", "structure": {"cell": {"a": 2.933, "c": 18.982}, "sites": [["Cu", "2a", 0, 0, 0], ["Au", "4e", 0, 0, 0.1963], ["Au", "4e", 0, 0, 0.4121]], "relaxed_in": "r²SCAN", "starting_structure": "a calculated one from the Alexandria database"}, "values": {"unscreened_plasma_energy_of_free_electrons_eV": 8.7, "least_unscreened_plasma_energy_over_polarisations_eV": 8.33, "polarisation_of_plasmon_and_onset": "none, as they are those of the mean ε", "lowest_plasmon_eV": null, "interband_onset_eV": null, "reflectance_percent": {"450 nm": 47, "550 nm": 59, "633 nm": 76, "650 nm": 80}, "permittivity_at_633_nm": {"ε1": -9.3, "ε2": 5.0}, "interband_ε2": {"0.5 eV": 18, "0.75 eV": 7.8, "1 eV": 2.8, "1.25 eV": 1.4, "1.5 eV": 0.88, "2 eV": 4.4, "3 eV": 7.1, "5 eV": 4.9}, "plasmonic_quality_−ε1/ε2_at_633_nm": 1.9, "colour_CIELAB": {"L*": 82, "a*": 7, "b*": 13, "C*": 15}, "sunlight_absorbed_by_an_opaque_piece_percent": 21, "daylight_through_a_10_nm_film_percent": 49, "width_of_hyperbolic_range_eV": 0.0, "absorption_of_a_small_sphere_in_water_um2_per_um3": {"400 to 700 nm": 32, "700 to 1350 nm": 0.99}, "mean_interband_ε2_from_800_to_2500_nm": 4.6}, "ground_state": {"method": "r²SCAN", "program": "dft", "energy_above_hull_meV_per_atom": 1, "magnetic_order": "none"}, "notes_on_the_results": {"notes": ["The DFT code found the electrons' ground state again for the spectrum, with its own PAW datasets, at the structure that an earlier build had relaxed. The spectrum's ε₁ includes, at each photon energy, the part from the empty bands above those that are summed, and from the atoms' cores where their datasets allow that.", "The free electrons' plasma energy is 8.70 eV (8.9 across c and 8.3 along c). The mean ε₁ first rises through zero at 5.16 eV, but with an ε₂ of 4.8 that is too damped to count as a plasmon. With such a loss a zero counts only if its width is under a fifth of its energy, and this one's width is more than that energy. The mean ε has no plasmon up to 24 eV.", "Up to 8 eV, the mean ε₂ of the transitions between bands has a local peak of 7.3 at 3.2 eV. It is already over 1 at 0.3 eV, the lowest energy that is looked at, so no onset is given. But it falls under 1 higher up. Counting only energies below 5 eV, it stays there longest from 1.43 eV, and that stretch ends at 1.64 eV.", "At 633 nm, depending on the polarisation, it reflects 79% across c and 70% along c, a contrast of 9 points.", "The absorption of a small sphere of it in water has no strong, clear peak between 0.5 and 5 eV, but rises to 73 μm² per μm³ by 5 eV. The sphere's plasmon needs ε₁ near −3.5 and a small ε₂.", "From 5.14 eV to 5.21 eV, ε₁ is negative for one polarisation and positive for another. But to count as hyperbolic it has to be larger in size than ε₂ in both, and no such range is 0.05 eV wide. Within that stretch it comes nearest at 5.18 eV, where ε is 0.05 + 4.8i across c and −0.04 + 4.8i along c.", "The remaining notes are on the crystal's structure and ground state.", "Learned potentials relaxed some other structures of this formula and put them higher, and DFT didn't calculate them, so one may still be lower."]}, "run_times": {"this_property": ["r²SCAN single point with independent-particle optics (5 atoms, 675 k-points, 28 empty bands, k·p interpolation between the k-points): 14 s on 16 vCPUs (Intel Xeon)."]}}